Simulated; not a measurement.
{"material": "amorphous Si₃₃Ge₃₂Se₃₅", "family": "selector and phase-change alloys", "design": {"base": "Ge", "second": "Si", "second_percent": 33, "third": "Se", "third_percent": 35, "fourth": null, "fourth_percent": 0}, "nominal_atomic_percent": {"Ge": 32.0, "Se": 35.0, "Si": 33.0}, "method": "One cell of this glass, which learned potentials quenched from the melt and DFT then relaxed. One cell's values scatter about the glass's. The melts were cooled under a load, which was chosen to bring six trial glasses near their measured densities. So fast a quench leaves more disorder than a real glass has, and the composition may really crystallise or unmix. VASP then calculated the cells in r²SCAN+rVV10 at one k-point, without spin. A cell counts as relaxed if no force is over 0.15 eV/Å. A learned potential proposes how the ions follow a strain or a field, and directions in which it slides are pinned. That can leave one cell's modulus a fifth too high. The moduli are Voigt's averages, an upper bound. Neighbours are counted within 0.4 Å of the sum of their covalent radii but not across four-membered rings, and their means are over the atoms. The mean bond length averages each kind of bond's median. The formation energy is from the elements' crystals and molecules, whose runs had their own cutoff and k-meshes, with no correction. The electrons' responses are plain r²SCAN's. The spectrum is of independent electrons on a finer mesh, with the empty bands raised by HSE06's shift. Tauc's line is fitted where α is 100,000 to 400,000 per cm. The index is at 1550 nm, from that spectrum alone. The index leaves out the defects' absorption, below the Tauc gap or under 0.25 eV in r²SCAN. A nearly gapless cell's index can be a fifth from the others'.", "check_against_measurements": {"summary": "Against measurements on chalcogenide films and glasses, this method's mean error, and its root-mean-square error in a change, were: density 3% low and 4% (32 cases, and 1 with no value); Young's modulus 14% low and 20% (32 cases); index 7% high and 11% (18 cases); dielectric constant κ 4% high and 24% (8 cases, and 2 with no value); Tauc gap 22% low and 29% (27 cases). Over amorphous materials of all sorts, they were 1% high and 2% for 50 bond lengths, and 1% high and 13% for 53 coordination numbers. Between like materials the Tauc gap did no better than predicting no change. There were too few cases to judge dielectric constant κ. No formation energy or thermal conductivity was compared.", "properties": {"density": {"bar": "met", "least_change_taken_as_resolved": "10%"}, "Young's modulus": {"bar": "missed, with an error in a change of 20%, against a bar of 13% and 44% for predicting no change", "least_change_taken_as_resolved": "22%"}, "refractive index": {"bar": "missed, with an error in a change of 11%, against a bar of 3.5% and 22% for predicting no change", "least_change_taken_as_resolved": "13%"}, "mean bond length": {"bar": "missed, with an error in a change of 2.7% among films, against a bar of 2% and 22% for predicting no change", "least_change_taken_as_resolved": "4%"}, "mean coordination number": {"bar": "missed, with an error in a change of 13% (15% among films), against a bar of 10% and 69% for predicting no change", "least_change_taken_as_resolved": "17%"}}, "failed": {"Tauc gap, between like materials": "an error in a change of 29%, against a bar of 9% and 24% for predicting no change"}}, "atoms_in_the_cell": {"Ge": 32, "Se": 35, "Si": 33}, "density_g_per_cm3": 3.962, "youngs_modulus_gpa": 45.861, "mean_coordination": 3.28, "mean_bond_length_angstrom": 2.396, "formation_energy_ev_per_atom": -0.071, "static_dielectric_constant": 12.181, "refractive_index": 3.3, "tauc_gap_ev": 0.999, "bulk_modulus_gpa": 30.307, "shear_modulus_gpa": 18.377, "electronic_dielectric_constant": 9.616, "hse06_gap_between_levels_at_gamma_ev": 1.064, "failures": [], "structure_from_the_learned_potential": {"cubic_cell_side_angstrom": 13.687, "positions_angstrom": {"Ge": [[3.145, 8.545, 11.759], [13.437, 8.553, 9.98], [1.171, 11.364, 12.391], [12.592, 9.054, 2.502], [8.231, 2.46, 13.614], [5.95, 10.312, 3.552], [13.537, 4.945, 9.648], [0.243, 10.424, 4.116], [10.646, 5.228, 12.013], [8.762, 0.079, 3.013], [12.814, 9.838, 6.233], [10.443, 3.939, 7.822], [11.613, 1.789, 4.552], [7.623, 7.192, 2.206], [12.912, 9.841, 11.973], [11.341, 7.714, 8.936], [11.184, 5.45, 9.65], [0.08, 2.762, 10.618], [10.906, 12.576, 2.557], [10.591, 10.344, 12.085], [6.672, 4.852, 5.77], [9.411, 6.987, 0.62], [12.253, 1.361, 9.325], [1.999, 0.825, 13.365], [12.709, 5.927, 13.523], [10.029, 1.843, 10.286], [6.153, 5.237, 1.898], [0.214, 2.507, 13.002], [1.463, 6.704, 10.369], [13.322, 8.366, 0.176], [12.28, 2.505, 7.01], [0.39, 4.248, 7.39]], "Se": [[0.107, 0.681, 4.226], [9.792, 4.644, 5.576], [0.732, 3.847, 3.682], [2.445, 3.009, 7.563], [3.065, 1.804, 1.654], [6.845, 4.438, 13.286], [6.088, 8.867, 1.265], [3.778, 3.624, 11.075], [12.647, 12.828, 10.388], [7.002, 9.44, 11.43], [0.423, 12.704, 0.749], [11.655, 11.922, 6.408], [8.596, 12.207, 9.362], [3.623, 10.99, 2.822], [4.264, 6.641, 12.872], [9.241, 8.817, 8.601], [6.255, 11.39, 6.19], [6.924, 7.342, 5.896], [2.593, 0.132, 9.827], [1.922, 9.29, 0.121], [5.893, 1.073, 10.934], [8.538, 2.825, 8.707], [4.221, 4.771, 5.028], [2.326, 7.135, 2.768], [7.069, 3.524, 3.339], [2.502, 12.392, 6.284], [9.106, 9.991, 4.236], [4.741, 11.243, 9.371], [5.338, 0.392, 3.687], [5.36, 0.838, 7.344], [3.246, 6.932, 8.772], [3.554, 8.809, 5.788], [4.354, 12.016, 12.941], [0.853, 9.849, 8.177], [8.692, 0.457, 5.402]], "Si": [[4.537, 12.375, 7.369], [4.476, 12.998, 10.838], [12.025, 7.589, 6.678], [11.208, 5.575, 1.645], [8.532, 7.756, 4.386], [11.073, 12.669, 12.098], [11.802, 2.099, 0.379], [9.625, 9.425, 0.364], [1.049, 4.602, 13.652], [12.167, 6.838, 3.31], [8.402, 6.205, 12.256], [2.268, 2.439, 9.787], [0.417, 6.453, 6.293], [2.218, 3.874, 1.907], [2.574, 10.635, 4.744], [6.484, 12.353, 0.189], [10.492, 10.242, 2.369], [3.805, 5.296, 2.873], [6.651, 12.553, 2.558], [7.383, 0.425, 12.557], [2.602, 5.343, 12.059], [10.279, 2.902, 12.444], [12.599, 12.455, 4.328], [1.994, 7.979, 7.215], [11.094, 3.238, 2.385], [10.579, 6.758, 5.042], [0.62, 6.114, 3.963], [8.858, 2.426, 2.236], [8.926, 10.187, 10.386], [6.491, 13.612, 5.585], [9.144, 13.533, 11.137], [7.446, 10.155, 13.57], [11.896, 13.426, 0.516]]}}, "structure_relaxed_by_dft": {"cubic_cell_side_angstrom": 13.61, "positions_angstrom": {"Ge": [[3.068, 8.438, 11.709], [13.351, 8.523, 9.916], [1.203, 11.314, 12.281], [12.512, 9.007, 2.466], [8.197, 2.459, 13.569], [5.924, 10.233, 3.577], [13.447, 4.881, 9.617], [0.229, 10.357, 4.077], [10.518, 5.22, 11.896], [8.676, 0.087, 3.012], [12.734, 9.82, 6.213], [10.369, 3.912, 7.736], [11.545, 1.704, 4.47], [7.57, 7.173, 2.247], [12.858, 9.821, 11.891], [11.289, 7.678, 8.867], [11.101, 5.414, 9.552], [0.077, 2.693, 10.6], [10.817, 12.523, 2.534], [10.515, 10.271, 12.005], [6.683, 4.758, 5.79], [9.32, 6.942, 0.624], [12.174, 1.346, 9.232], [2.089, 0.763, 13.257], [12.625, 5.905, 13.355], [9.961, 1.824, 10.235], [6.111, 5.224, 1.946], [0.271, 2.417, 12.992], [1.41, 6.666, 10.271], [13.249, 8.321, 0.153], [12.195, 2.466, 6.895], [0.356, 4.227, 7.341]], "Se": [[0.167, 0.678, 4.092], [9.733, 4.627, 5.487], [0.821, 3.803, 3.705], [2.394, 2.942, 7.471], [3.254, 1.907, 1.492], [6.761, 4.41, 13.22], [6.006, 8.81, 1.269], [3.795, 3.701, 10.908], [12.524, 12.7, 10.21], [6.961, 9.29, 11.365], [0.432, 12.612, 0.74], [11.66, 11.944, 6.401], [8.467, 12.143, 9.326], [3.614, 10.942, 2.794], [4.245, 6.601, 12.868], [9.234, 8.835, 8.464], [6.195, 11.299, 6.207], [6.925, 7.259, 5.951], [2.624, 0.156, 9.716], [1.923, 9.281, 0.168], [5.819, 1.098, 10.991], [8.448, 2.842, 8.687], [4.198, 4.775, 5.024], [2.316, 7.154, 2.729], [6.973, 3.448, 3.362], [2.447, 12.35, 6.237], [9.106, 9.976, 4.289], [4.662, 11.145, 9.365], [5.247, 0.375, 3.721], [5.322, 0.832, 7.355], [3.248, 6.874, 8.697], [3.564, 8.786, 5.739], [4.351, 11.879, 12.915], [0.848, 9.823, 8.116], [8.647, 0.437, 5.421]], "Si": [[4.465, 12.301, 7.369], [4.443, 12.909, 10.816], [11.972, 7.565, 6.624], [11.14, 5.525, 1.591], [8.491, 7.744, 4.412], [11.015, 12.593, 11.995], [11.751, 2.087, 0.403], [9.543, 9.348, 0.38], [1.03, 4.582, 13.563], [12.111, 6.778, 3.255], [8.264, 6.152, 12.208], [2.258, 2.456, 9.71], [0.438, 6.428, 6.244], [2.258, 3.884, 1.874], [2.55, 10.597, 4.712], [6.458, 12.268, 0.221], [10.411, 10.177, 2.366], [3.798, 5.309, 2.877], [6.587, 12.473, 2.583], [7.358, 0.417, 12.541], [2.605, 5.322, 11.997], [10.244, 2.887, 12.385], [12.547, 12.413, 4.262], [2.01, 7.947, 7.158], [11.055, 3.224, 2.4], [10.537, 6.734, 4.985], [0.641, 6.078, 3.925], [8.808, 2.428, 2.268], [8.847, 10.109, 10.306], [6.446, 13.522, 5.592], [9.067, 13.443, 11.09], [7.383, 10.069, 13.499], [11.825, 13.352, 0.48]]}}, "run_times": ["melt and quench on a learned NEP in LAMMPS, and an anneal on PET-MAD-S 1.6, 6 runs (100 atoms): 1,029 to 1,521 s each on 4 vCPUs (AMD EPYC).", "r²SCAN+rVV10 relaxation in VASP, 6 runs (100 atoms): 286 to 1,026 s each on 16 vCPUs (AMD EPYC).", "r²SCAN response to a field in VASP, with no result: 5,083 s on 16 vCPUs (AMD EPYC).", "r²SCAN+rVV10 elastic constants in VASP, 6 runs (100 atoms): 559 to 1,486 s each on 16 vCPUs (AMD EPYC, Intel Xeon).", "HSE06 levels in VASP, 4 runs (100 atoms): 122 to 152 s each on 16 vCPUs (AMD EPYC).", "r²SCAN optical spectrum in VASP, 4 runs (100 atoms): 481 to 720 s each on 16 vCPUs (AMD EPYC).", "r²SCAN response to a field in VASP, 3 runs (100 atoms): 771 to 2,240 s each on 16 vCPUs (AMD EPYC, Intel Xeon).", "r²SCAN+rVV10 force constants in VASP, 3 runs (100 atoms): 390 to 545 s each on 16 vCPUs (AMD EPYC)."]}